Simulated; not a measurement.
{"formula": "NiPt3Cu12", "space_group": "P4/mmm", "property": "plasma frequency and Fermi velocity", "method": {"name": "r²SCAN", "program": "The DFT code and BoltzTraP2 26.3.1", "known_error": "In our tests on 28 metals, its plasma frequencies missed the measured ones by 13% in the median and were mostly too high, most of all in the magnets Fe and FeSn, at 1.7 and 2.6 times the measured."}, "notes": ["BoltzTraP2 interpolated the bands from 693 irreducible k-points. The sums over the Fermi surface are at 300 K, without spin–orbit coupling. The plasma frequency is Drude's, unscreened. All electrons are taken to have one mean free path λ, which isn't calculated. Correlations that make electrons heavier are left out."], "structure": {"cell": {"a": 3.666, "c": 14.487}, "sites": [["Ni", "1a", 0, 0, 0], ["Pt", "1b", 0, 0, 0.5], ["Pt", "2g", 0, 0, 0.2442], ["Cu", "1c", 0.5, 0.5, 0], ["Cu", "1d", 0.5, 0.5, 0.5], ["Cu", "2h", 0.5, 0.5, 0.2438], ["Cu", "4i", 0, 0.5, 0.1164], ["Cu", "4i", 0, 0.5, 0.3721]], "relaxed_in": "r²SCAN", "starting_structure": "a calculated one from the Alexandria database"}, "values": {"plasma_frequency_eV": 6.01, "rms_fermi_velocity_1e5_m_per_s": 6.36, "resistivity_times_mean_free_path_1e-16_ohm_m2": 9.57, "lowest_plasma_frequency_eV": 5.91, "highest_plasma_frequency_eV": 6.07, "resistivity_times_mean_free_path_along_best_axis_1e-16_ohm_m2": 9.48, "resistivity_times_mean_free_path_along_worst_axis_1e-16_ohm_m2": 9.75}, "ground_state": {"method": "r²SCAN", "program": "dft", "energy_above_hull_meV_per_atom": 16, "magnetic_order": "none"}, "notes_on_the_results": {"notes": ["The plasma frequency is 6.07 eV in the ab plane and 5.91 along c, with a root mean square of 6.01. On their own k-mesh, these sums have 0.42 states per eV and atom at the Fermi level.", "The resistivity times λ is 9.48 × 10⁻¹⁶ Ω m² in the ab plane and 9.75 along c, with a harmonic mean of 9.57."]}, "run_times": {"this_property": ["r²SCAN single point with band energies, 8 runs (16 atoms, 256 k-points): from 15 s (bands at 56 k-points) to 71 s (bands at 320 k-points) on 16 vCPUs, summing to 5.5 min.", "BoltzTraP2, band interpolation and Boltzmann transport, 4 runs (16 atoms): from 14 s (12 bands, 275 irreducible k-points) to 18 s (13 bands, 693 irreducible k-points) on 4 vCPUs (AMD EPYC), summing to 64 s.", "Together these used 93 vCPU-minutes."]}}